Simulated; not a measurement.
{"series": "HF* → F* + H* on Rh(111)", "what_changes": "the layer that covers the face", "about": "These values are gathered from the members' own records, and the series may have further members that aren't given here. A pair of members is compared in the methods that have both. The methods disagree on it if two put it in opposite orders, each by more than any stated margin, and it's otherwise too close to tell if one is within that margin. Signs are counted likewise. A percentage is null where the mean size is within the margin. Agreement between methods doesn't show that they're right.", "quantities": [{"quantity": "the top above the free molecule, in eV", "methods_and_checks": ["Plane-wave PAW DFT. rev-vdW-DF2 made the structures and vibrations, from starts that learned potentials proposed, and r²SCAN+rVV10, optB88-vdW and RPBE are single points on those structures. optB88-vdW is close kin to rev-vdW-DF2, so their agreement shows little. RPBE has no dispersion, so it binds large fragments too weakly, to the slab and to each other. A star marks what is adsorbed. Energies are electronic, with no zero-point energy unless they say so. PET-MAD ran with D3 dispersion. A covered cell keeps its whole layer, and no barrier to getting through that is counted. Against 15 barriers of small molecules on Ru, Rh, Ir and NiAl, derived from measurements (three are those of functionals that match molecular beams, one of them RPBE), the mean absolute error was 0.41 eV (46% of the mean size) in rev-vdW-DF2, 0.50 (55%) in r²SCAN+rVV10, 0.35 (39%) in optB88-vdW and 0.16 (18%) in RPBE. On average rev-vdW-DF2 put the 7 from the gas 0.56 eV (77%) too low, the 5 splittings on the surface 0.29 eV (31%) too low and the 3 recombinations 0.28 eV (22%) too high. In rev-vdW-DF2, 29 differences between them of over 0.2 eV (0.87 on average) were 58% off, and 86% had the right sign. So rev-vdW-DF2 missed our pass mark (0.2 eV and 25%, with differences under 50% off and 85% right in sign). RPBE met it. Trends between faces are barely tested. No measured case had a halogen, a precursor or a large ligand, or was on Mo or a silicide. That check is of clean faces. Among spectators only two values were checked, water's binding among O on Ru and CO's barrier to burning among O on Rh (with 0.44 of a layer, against the measured 0.5), and the mean absolute error was 0.18 eV (20% of the mean size) in rev-vdW-DF2, 0.33 (37%) in r²SCAN+rVV10, 0.18 (21%) in optB88-vdW and 0.27 (30%) in RPBE. These are too few for a pass."], "members": [{"member": "none", "rev-vdW-DF2": 0.38, "r²SCAN+rVV10": 0.26, "optB88-vdW": 0.38, "RPBE": 0.77}, {"member": "F*, 12 in the cell, or 11.9 a nm²", "note": "On the lowest proposed path DFT couldn't converge this step's saddle, so the barrier is only an estimate, which may be too high or too low. Its own record lists doubts.", "r²SCAN+rVV10": 1.64, "optB88-vdW": 1.95, "RPBE": 2.8}, {"member": "O*, 12 in the cell, or 11.9 a nm²", "rev-vdW-DF2": 0.93, "r²SCAN+rVV10": 0.76, "optB88-vdW": 0.92, "RPBE": 1.34}, {"member": "F*, 14 in the cell, or 13.9 a nm²", "note": "Its own record lists doubts.", "r²SCAN+rVV10": 1.86, "RPBE": 3.27}]}]}